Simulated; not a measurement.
{"series": "Core levels of the products of the adsorption of the β-diketones on Mo(110), with half a layer of O in threefold hollows (2×1)", "what_changes": "the end groups", "about": "These values are gathered from the members' own records, and the series may have further members that aren't given here. A pair of members is compared in the methods that have both. The methods disagree on it if two put it in opposite orders, each by more than any stated margin, and it's otherwise too close to tell if one is within that margin. Signs are counted likewise. A percentage is null where the mean size is within the margin. Agreement between methods doesn't show that they're right.", "quantities": [{"quantity": "O 1s binding energy from the Fermi level, in eV", "methods_and_checks": ["Plane-wave PAW DFT in VASP 6.6.1, as the difference of total energies with and without a core hole, corrected on a surface for the hole's periodic images. Each functional takes the same structure, which r²SCAN+rVV10 in our DFT code relaxed, mostly from a learned potential's proposal. Each element's binding energies are tied to one measured line, so the functionals' agreement on their size shows little, and it's their changes between members that test them. The runs have a frozen core, and on our test molecules r²SCAN's 2p shifts of Al, Si, P and S were on average 6 to 7% larger than all-electron PySCF's, by up to 0.6 eV, and some metals' were off by as large a share or more. A small shift whose initial- and final-state parts nearly cancel can be off by a larger one. A member with unlike atoms of an element gives the sort that its note names. Unless the quantity names an element, that atom can be of another element from one member to the next, as the one that binds comes first. Outside metals each face has its own zero, its vacuum level, so a change of binding energy between faces includes that of their potentials, and spectra wouldn't show it as it stands. Members can differ in their site and coverage, and their own records have the known errors."], "members": [{"member": "Hacac", "note": "1s of O in C5H7O2, bonded to C, and to 3 Mo of the surface; its sort is unchecked against measurements", "r²SCAN": 532.33, "RPBE": 532.24, "PBEsol": 532.46}, {"member": "Hhfac", "note": "1s of O in C5HF6O2, bonded to C, and to 3 Mo of the surface; its sort is unchecked against measurements", "r²SCAN": 532.08, "RPBE": 532.07, "PBEsol": 532.3}, {"member": "Hthd", "note": "1s of O in C11H19O2, bonded to C, and to 2 Mo of the surface; its sort is unchecked against measurements", "r²SCAN": 532.17, "RPBE": 532.09, "PBEsol": 532.3}], "agreement": {"margin": 0.1, "all methods": {"on_each_member's_sign": {"agree": 3, "disagree": 0}, "on_each_pair's_order": {"agree": 2, "disagree": 0, "too_close_to_tell": 1}}, "RPBE against r²SCAN": {"on_each_member's_sign": {"agree": 3, "disagree": 0}, "on_each_pair's_order": {"agree": 2, "disagree": 0, "too_close_to_tell": 1}, "mean_difference": -0.06, "mean_absolute_difference_as_percent_of_the_mean_size": 0.0, "mean_absolute_difference_in_changes_between_members_as_percent_of_their_mean_size": 32.0}, "PBEsol against r²SCAN": {"on_each_member's_sign": {"agree": 3, "disagree": 0}, "on_each_pair's_order": {"agree": 2, "disagree": 0, "too_close_to_tell": 1}, "mean_difference": 0.16, "mean_absolute_difference_as_percent_of_the_mean_size": 0.0, "mean_absolute_difference_in_changes_between_members_as_percent_of_their_mean_size": 36.0}}}, {"quantity": "shift of the named atom's line from the free molecule's, in eV", "methods_and_checks": ["Plane-wave PAW DFT in VASP 6.6.1, as the difference of total energies with and without a core hole, corrected on a surface for the hole's periodic images. Each functional takes the same structure, which r²SCAN+rVV10 in our DFT code relaxed, mostly from a learned potential's proposal. Each element's binding energies are tied to one measured line, so the functionals' agreement on their size shows little, and it's their changes between members that test them. The runs have a frozen core, and on our test molecules r²SCAN's 2p shifts of Al, Si, P and S were on average 6 to 7% larger than all-electron PySCF's, by up to 0.6 eV, and some metals' were off by as large a share or more. A small shift whose initial- and final-state parts nearly cancel can be off by a larger one. A member with unlike atoms of an element gives the sort that its note names. Unless the quantity names an element, that atom can be of another element from one member to the next, as the one that binds comes first. Outside metals each face has its own zero, its vacuum level, so a change of binding energy between faces includes that of their potentials, and spectra wouldn't show it as it stands. Members can differ in their site and coverage, and their own records have the known errors."], "members": [{"member": "Hacac", "note": "1s of O in C5H7O2, bonded to C, and to 3 Mo of the surface; counted from free Hacac's O bonded to C; its sort is unchecked against measurements", "r²SCAN": 0.21, "RPBE": 0.02, "PBEsol": 0.29}, {"member": "Hhfac", "note": "1s of O in C5HF6O2, bonded to C, and to 3 Mo of the surface; counted from free Hhfac's O bonded to C; its sort is unchecked against measurements", "PBEsol": -1.49}, {"member": "Hthd", "note": "1s of O in C11H19O2, bonded to C, and to 2 Mo of the surface; counted from free Hthd's O bonded to C; its sort is unchecked against measurements", "r²SCAN": 0.31, "RPBE": 0.15, "PBEsol": 0.37}]}, {"quantity": "C 1s binding energy from the Fermi level, in eV", "methods_and_checks": ["Plane-wave PAW DFT in VASP 6.6.1, as the difference of total energies with and without a core hole, corrected on a surface for the hole's periodic images. Each functional takes the same structure, which r²SCAN+rVV10 in our DFT code relaxed, mostly from a learned potential's proposal. Each element's binding energies are tied to one measured line, so the functionals' agreement on their size shows little, and it's their changes between members that test them. The runs have a frozen core, and on our test molecules r²SCAN's 2p shifts of Al, Si, P and S were on average 6 to 7% larger than all-electron PySCF's, by up to 0.6 eV, and some metals' were off by as large a share or more. A small shift whose initial- and final-state parts nearly cancel can be off by a larger one. A member with unlike atoms of an element gives the sort that its note names. Unless the quantity names an element, that atom can be of another element from one member to the next, as the one that binds comes first. Outside metals each face has its own zero, its vacuum level, so a change of binding energy between faces includes that of their potentials, and spectra wouldn't show it as it stands. Members can differ in their site and coverage, and their own records have the known errors."], "members": [{"member": "Hacac", "note": "1s of C in C5H7O2, bonded to O and 2 C; its sort is unchecked against measurements", "r²SCAN": 285.41, "RPBE": 285.27, "PBEsol": 285.46}, {"member": "Hhfac", "note": "1s of C in C5HF6O2, bonded to O and 2 C; its sort is unchecked against measurements", "r²SCAN": 284.72, "RPBE": 284.7, "PBEsol": 284.89}, {"member": "Hthd", "note": "1s of C in C11H19O2, bonded to O and 2 C; its sort is unchecked against measurements", "r²SCAN": 285.53, "RPBE": 285.4, "PBEsol": 285.57}], "agreement": {"margin": 0.1, "all methods": {"on_each_member's_sign": {"agree": 3, "disagree": 0}, "on_each_pair's_order": {"agree": 3, "disagree": 0}}, "RPBE against r²SCAN": {"on_each_member's_sign": {"agree": 3, "disagree": 0}, "on_each_pair's_order": {"agree": 3, "disagree": 0}, "mean_difference": -0.0967, "mean_absolute_difference_as_percent_of_the_mean_size": 0.0, "mean_absolute_difference_in_changes_between_members_as_percent_of_their_mean_size": 14.8}, "PBEsol against r²SCAN": {"on_each_member's_sign": {"agree": 3, "disagree": 0}, "on_each_pair's_order": {"agree": 3, "disagree": 0}, "mean_difference": 0.0867, "mean_absolute_difference_as_percent_of_the_mean_size": 0.0, "mean_absolute_difference_in_changes_between_members_as_percent_of_their_mean_size": 16.0}}}, {"quantity": "shift from the substrate's own line, of a surface atom that the species has changed, in eV", "methods_and_checks": ["Plane-wave PAW DFT in VASP 6.6.1, as the difference of total energies with and without a core hole, corrected on a surface for the hole's periodic images. Each functional takes the same structure, which r²SCAN+rVV10 in our DFT code relaxed, mostly from a learned potential's proposal. Each element's binding energies are tied to one measured line, so the functionals' agreement on their size shows little, and it's their changes between members that test them. The runs have a frozen core, and on our test molecules r²SCAN's 2p shifts of Al, Si, P and S were on average 6 to 7% larger than all-electron PySCF's, by up to 0.6 eV, and some metals' were off by as large a share or more. A small shift whose initial- and final-state parts nearly cancel can be off by a larger one. A member with unlike atoms of an element gives the sort that its note names. Unless the quantity names an element, that atom can be of another element from one member to the next, as the one that binds comes first. Outside metals each face has its own zero, its vacuum level, so a change of binding energy between faces includes that of their potentials, and spectra wouldn't show it as it stands. Members can differ in their site and coverage, and their own records have the known errors."], "members": [{"member": "Hacac", "note": "3d5/2 of surface Mo bonded to O and 10 Mo, and to 2 O of the species; its sort is unchecked against measurements", "r²SCAN": 0.51, "RPBE": 0.47, "PBEsol": 0.48}, {"member": "Hhfac", "note": "3d5/2 of surface Mo bonded to O and 10 Mo, and to 2 O of the species; its sort is unchecked against measurements", "r²SCAN": 0.39, "RPBE": 0.35, "PBEsol": 0.37}, {"member": "Hthd", "note": "3d5/2 of surface Mo bonded to O and 10 Mo, and to 2 O of the species; its sort is unchecked against measurements", "r²SCAN": 0.51, "RPBE": 0.47, "PBEsol": 0.48}], "agreement": {"margin": 0.1, "all methods": {"on_each_member's_sign": {"agree": 3, "disagree": 0}, "on_each_pair's_order": {"agree": 2, "disagree": 0, "too_close_to_tell": 1}}, "RPBE against r²SCAN": {"on_each_member's_sign": {"agree": 3, "disagree": 0}, "on_each_pair's_order": {"agree": 2, "disagree": 0, "too_close_to_tell": 1}, "mean_difference": -0.04, "mean_absolute_difference_as_percent_of_the_mean_size": 8.5, "mean_absolute_difference_in_changes_between_members_as_percent_of_their_mean_size": null}, "PBEsol against r²SCAN": {"on_each_member's_sign": {"agree": 3, "disagree": 0}, "on_each_pair's_order": {"agree": 2, "disagree": 0, "too_close_to_tell": 1}, "mean_difference": -0.0267, "mean_absolute_difference_as_percent_of_the_mean_size": 5.7, "mean_absolute_difference_in_changes_between_members_as_percent_of_their_mean_size": null}}}]}